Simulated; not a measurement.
{"formula": "HfTi3C2Sb2", "space_group": "P3m1", "property": "orbital make-up of the electronic states", "method": {"name": "r²SCAN, with Löwdin's projections of the states", "program": "our DFT code", "known_error": "In our tests on 61 crystals, our DFT code and VASP agreed within 0.05 eV on a centre and 1 point on a share nine times in ten, but another choice of orbitals often changes a share by 10 to 60% of itself, and typically moves a centre by 0.1 eV, or by 0.3 for an early metal's d and 0.7 for a metal's p."}, "notes": ["Our DFT code projects the states on free atoms' orbitals, made orthogonal by Löwdin's method, and our own script averages over energy, so counts and shares are approximate.", "A shell's centre is the mean energy of the middle 80% of its filled states, over all its element's atoms, and its marks are the means around their 10% and 90% points. Its count includes its share of the bonds, so a formally empty shell has one too.", "Energies are from the Fermi level, and states are counted down to −17 eV. A shell may have gaps between its marks, so its centre is a mean and needn't be a level. Weight in a distant band can pull a mark far out, and the centre too.", "Densities of states are of both spins, and are converged to about 5%, except beside narrow peaks and in dips. Those at the Fermi level are averaged over about 0.1 eV, so beside a steep edge they take in its tail.", "The rest of the states lies in shells that aren't named, such as most elements' outer s, or in no orbital, as between the atoms. Most metals' empty p shells aren't projected on, so their neighbours' counts and shares take in part of that weight.", "These states are calculated without spin–orbit coupling, which would split Hf 5d and Sb 5p."], "structure": {"cell": {"a": 3.289, "c": 13.263}, "sites": [["Hf", "1a", 0, 0, 0], ["Ti", "1a", 0, 0, 0.3378], ["Ti", "1b", "1/3", "2/3", 0.4994], ["Ti", "1b", "1/3", "2/3", 0.8263], ["C", "1c", "2/3", "1/3", 0.4186], ["C", "1c", "2/3", "1/3", 0.9076], ["Sb", "1a", 0, 0, 0.6631], ["Sb", "1b", "1/3", "2/3", 0.1751]], "relaxed_in": "r²SCAN", "starting_structure": "a calculated one from the Open Quantum Materials Database"}, "values": {"filled_shells": {"Hf 5d": {"electrons_per_atom": 3.1, "centre_eV": null, "lower_mark_eV": null, "upper_mark_eV": -0.6}, "Ti 3d": {"electrons_per_atom": 2.9, "centre_eV": -2.52, "lower_mark_eV": null, "upper_mark_eV": -0.3}, "C 2p": {"electrons_per_atom": 3.4, "centre_eV": -3.62, "lower_mark_eV": -5.2, "upper_mark_eV": -2.7}, "Sb 5s": {"electrons_per_atom": 1.6, "centre_eV": -10.07, "lower_mark_eV": -12.3, "upper_mark_eV": -5.5}, "Sb 5p": {"electrons_per_atom": 3.5, "centre_eV": -3.79, "lower_mark_eV": null, "upper_mark_eV": -1.1}}, "states_at_the_fermi_level_per_eV_per_atom": 0.62, "mean_states_per_eV_per_atom_in_ranges_from_the_fermi_level": {"−1.5 to 0 eV": 0.4, "−0.3 to 0 eV": 0.58, "0 to 0.3 eV": 0.58, "0 to 1.5 eV": 0.62}, "shares_at_the_fermi_level_percent": {"Ti 3d": 61, "Sb 5p": 22, "Hf 5d": 10, "C 2p": 3, "Sb 5s": 1, "the rest": 3}, "states_at_the_fermi_level_per_eV_per_atom_of_its_element": {"Hf 5d": 0.5, "Ti 3d": 1.02, "C 2p": 0.082, "Sb 5s": 0.025, "Sb 5p": 0.54}}, "ground_state": {"method": "r²SCAN", "program": "our DFT code", "energy_above_hull_meV_per_atom": 29, "magnetic_order": "none"}, "notes_on_the_results": {"notes": ["Part of Hf 5d lies far down, among the s bands, which pull its lower mark down to −9.5 eV, and can pull its centre too, which comes out at −3.56 eV, so neither is given as a value.", "Part of Ti 3d lies far down, among the s bands, which pull its lower mark down to −6.8 eV, so that isn't given as a value.", "Part of Sb 5p lies far down, among the s bands, which pull its lower mark down to −7.3 eV, so that isn't given as a value.", "Within 1.5 eV of the Fermi level the density of states, per eV and atom and averaged over about 0.1 eV, is highest (0.80) at +1.10 eV. Within 1.5 eV of the Fermi level it is lowest (0.25) at −1.15 eV."]}, "run_times": {"this_property": ["Our DFT code, r²SCAN single point with density of states (8 atoms, 432 k-points, 2,645-point k-mesh for the density of states): 26 s on 16 vCPUs (AMD EPYC)."]}}